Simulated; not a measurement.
{"step": "SiH3N(CH3)2* → N(CH3)2* + SiH3*", "face": "CsCl-type RuSi(110)", "about": "Part of a network of reactions for the thermal atomic layer deposition of RuSi on itself. The slab was cut from the crystal at rev-vdW-DF2's lattice (a = 2.931 Å), and is 6.3 Å thick, with its lowest 50% of atoms held and Ru and Si outermost. In rev-vdW-DF2 it had the lowest surface energy of 8 endings of 5 low-index faces that aren't polar, each in its smallest cell, at chemical potentials midway between those of the film's equilibria with its two neighbouring solids. In rev-vdW-DF2's tests of this slab with Cl, CO and an adatom, a finer k-mesh than the energies' moved an energy of adsorption by up to 0.03 eV (1.5%), a wider cell (where the site was the same) by 0.02 eV (1.1%), and more held layers by 0.04 eV (2.2%), where the percentages are of those energies' mean size. The film is taken to be this form of the crystal, though it may grow in another, or be amorphous.", "method": "Plane-wave PAW DFT in our DFT code. rev-vdW-DF2 made the structures and vibrations, from starts that learned potentials proposed, and r²SCAN+rVV10, optB88-vdW and RPBE are single points on those structures. optB88-vdW is close kin to rev-vdW-DF2, so their agreement shows little, and RPBE has no dispersion, so it binds large fragments too weakly. A star marks what is adsorbed. Each fragment is alone in its cell on a clean face, where a film that grows is crowded and rough. Energies are electronic, with no zero-point energy unless they say so. The slab is Ru32Si32, with its lowest 32 atoms held, in a cell of 0.97 nm² by 22.5 Å, with a dipole correction. Its k-mesh is 2×2 shifted for structures and 3×3 for energies, which are extrapolated from a Gaussian smearing of 0.2 eV. Each energy had a search for lower electronic states. rev-vdW-DF2's also tested for a magnet, and the other methods have spin only where it found one. Wavenumbers are with the slab held still, so by the reduced mass the stretch of a bond to one of its atoms is too low, by up to about half where that atom is much the lighter. Reactants and products are each at their lowest found, and apart, from runs that aren't among those timed here. For a metal complex that any cycle doses, a whole silane, H2, O2, O3 and N2O, that is only among the forms in which it lands from the gas. Free molecules and solids were relaxed in rev-vdW-DF2 too, in cells and meshes of their own, and each method has one cutoff for them and the slab. Atoms count as bonded within 1.22 times the sum of their covalent radii plus 0.1 Å, and hollows of different stacking aren't told apart.", "search": "The learned potential PET-MAD began 18 scans and 40 guesses with the bonds half made, and refined the lowest, which it also tried at 24 other places. Another learned potential climbed from 32 copies of the lowest tops. DFT tried 2 of the lowest paths, and a lower one may exist. Moves between sites and conformers are taken to be faster than the step. One calculator jumped between all these structures, which is the likely cause of any warning on its trajectory's energy.", "known_errors": ["Against 15 barriers of small molecules on Ru, Rh, Ir and NiAl, derived from measurements (three are those of functionals that match molecular beams, one of them RPBE), the mean absolute error was 0.41 eV (46% of the mean size) in rev-vdW-DF2, 0.50 (55%) in r²SCAN+rVV10, 0.35 (39%) in optB88-vdW and 0.16 (18%) in RPBE. On average rev-vdW-DF2 put the 7 from the gas 0.56 eV (77%) too low, the 5 splittings on the surface 0.29 eV (31%) too low and the 3 recombinations 0.28 eV (22%) too high. In rev-vdW-DF2, 29 differences between them of over 0.2 eV (0.87 on average) were 58% off, and 86% had the right sign. So rev-vdW-DF2 missed our pass mark (0.2 eV and 25%, with differences under 50% off and 85% right in sign). RPBE met it. Trends between faces are barely tested. No measured case had a halogen, a precursor or a large ligand, or was on Mo or a silicide.", "A random 162 steps were searched again on PET-MAD alone, about three times as hard and from another seed. In rev-vdW-DF2 its top was over 0.1 eV lower (about 14% of a typical barrier) in 24, and that much higher in 11. Only 10 of the lower ones were converged saddles that lead to the products, and those were at most 0.5 eV lower.", "As a test of the program alone, VASP made r²SCAN+rVV10 single points on the same structures for 1099 steps of smaller fragments without spin. Its barriers differed from our DFT code's by a mean 0.004 eV (0.6% of their mean size), and by at most 0.03."], "outcome": "The top is a saddle that was converged on DFT's forces, with a negative curvature along its mode. DFT relaxations from its two sides gave the structures before and after it. Those could stop at 0.05 eV/Å, so either may be a shelf and no true minimum.", "top_above_the_reactants_eV": {"rev-vdW-DF2": 1.11, "r²SCAN+rVV10": 1.15, "optB88-vdW": 1.02, "RPBE": 1.11, "range": "0.13 eV, 12% of their mean size (0.13 eV without RPBE)"}, "top_above_the_free_molecule_eV": {"rev-vdW-DF2": -1.0, "r²SCAN+rVV10": -1.18, "optB88-vdW": -0.92, "RPBE": 0.23, "range": "1.41 eV, 169% of their mean size (0.26 eV without RPBE)", "signs": "differ, but only by RPBE's"}, "reaction_energy_eV": {"rev-vdW-DF2": 0.64, "r²SCAN+rVV10": 0.72, "optB88-vdW": 0.55, "RPBE": 0.62, "range": "0.17 eV, 27% of their mean size (0.17 eV without RPBE)", "signs": "agree"}, "rates": {"about": "By transition-state theory, at kT/h over the highest in free energy of the top and the two sides, with no tunnelling, diffusion or count of equivalent paths. Where two fragments meet, a constant is per site, and is to be multiplied by both coverages. The adsorbate's atoms vibrate harmonically on a rigid slab, with imaginary modes and those under 50 cm⁻¹ raised to that, which understates the entropy of what is loosely bound.", "°C": [200, 300, 400], "forward": {"rev-vdW-DF2_zero_point_change_to_the_top_eV": -0.08, "rev-vdW-DF2_prefactor_over_the_top_at_300_°C_per_s": "1.1e+13", "log10_rate_constant_per_s": {"rev-vdW-DF2": [2.0, 4.0, 5.4], "r²SCAN+rVV10": [1.6, 3.6, 5.1], "optB88-vdW": [2.9, 4.8, 6.0], "RPBE": [2.0, 4.0, 5.4], "range": [1.3, 1.2, 0.9], "range_without_RPBE": [1.3, 1.2, 0.9]}}, "backward": {"rev-vdW-DF2_zero_point_change_to_the_top_eV": -0.05, "rev-vdW-DF2_prefactor_over_the_top_at_300_°C_per_s": "3.4e+12", "log10_rate_constant_per_s": {"rev-vdW-DF2": [8.0, 8.8, 9.4], "r²SCAN+rVV10": [8.5, 9.2, 9.8], "optB88-vdW": [8.0, 8.8, 9.4], "RPBE": [7.8, 8.7, 9.3], "range": [0.7, 0.5, 0.5], "range_without_RPBE": [0.5, 0.4, 0.4]}}, "from_the_gas": {"about": "Of an ideal gas that is trapped at every collision, and then either leaves or takes this step, on 15 sites a nm².", "collisions_per_site_and_s_at_10_Pa": [9300.0, 8500.0, 7800.0], "log10_chance_per_collision": {"rev-vdW-DF2": [0.0, 0.0, 0.0], "r²SCAN+rVV10": [0.0, 0.0, 0.0], "optB88-vdW": [0.0, 0.0, 0.0], "RPBE": [-8.0, -7.5, -7.2], "range": [8.0, 7.5, 7.2], "range_without_RPBE": [0.0, 0.0, 0.0]}}}, "in_rev-vdW-DF2": {"apart": {"SiH3N(CH3)2*": "N to 1 Si; Si to 2 Ru and 1 Si; H to 1 Ru (×2)", "N(CH3)2*": "N to 1 Ru and 1 Si", "SiH3*": "Si to 2 Ru; H to 1 Ru"}, "along_the_path": {"before": {"eV_against_the_top_on_the_structures_mesh": -1.14, "parting_N5–Si10_Å": 1.85, "bonded": "N to 1 Si; Si to 2 Ru and 1 Si; H to 1 Ru (×2)"}, "top": {"eV_against_the_top_on_the_structures_mesh": 0.0, "parting_N5–Si10_Å": 3.6, "bonded": "N to 1 Si; Si to 2 Ru and 1 Si; H to 1 Ru (×2)"}, "after": {"eV_against_the_top_on_the_structures_mesh": -0.09, "parting_N5–Si10_Å": 3.95, "bonded": "N to 1 Ru and 1 Si; Si to 2 Ru and 1 Si; H to 1 Ru (×2)"}}, "at_the_top": {"bonds_to_the_slab_Å": {"N5–Si(s)": [1.78], "Si10–Si(s)": [2.3], "Si10–Ru(s)": [2.37, 2.38], "H11–Ru(s)": [1.7], "H12–Ru(s)": [1.69]}, "own_bonds_Å": {"C1–N5": 1.46, "N5–C6": 1.46, "Si10–H11": 1.8, "Si10–H12": 1.85, "Si10–H13": 1.49}, "bader_charge_e": -0.58, "bader_charges_e": {"C1": 0.33, "N5": -1.37, "C6": 0.34, "Si10": 1.32}, "work_function_eV": {"clean": 5.14, "with_it": 4.18}, "d_band_centre_of_the_bonded_atoms_when_clean_eV": -1.33, "largest_move_of_a_slab_atom_Å": 0.69, "wavenumbers_cm-1": "48 99 109 156 204 219 237 279 286 295 352 404 448 498 520 547 736 847 929 1031 1067 1112 1143 1226 1382 1397 1406 1427 1430 1452 1717 1732 2166 2860 2873 2915 2941 2946 3027", "structure_Å": "C1 0.00 0.00 3.04; H2 -0.10 -0.84 2.33; H3 0.97 -0.10 3.55; H4 -0.81 -0.09 3.79; N5 -0.09 1.27 2.33; C6 0.09 2.40 3.24; H7 -0.75 2.47 3.96; H8 1.02 2.27 3.82; H9 0.15 3.34 2.69; Si10 -3.20 2.95 1.62; H11 -1.72 3.99 1.65; H12 -3.48 1.12 1.70; H13 -3.40 3.09 3.08; Si(s) -0.69 1.32 0.66; Si(s) -4.49 3.90 -0.02; Ru(s) -1.55 3.59 0.02; Ru(s) -3.30 1.20 0.02"}}, "doubts": ["Some of these results are doubtful; see the notes after them."], "notes_on_the_results": {"doubts": ["On a rigid slab the saddle has no imaginary mode, so its lowest one is left out of the rates.", "On PET-MAD the molecule broke as it landed in 52 of 112 tries, so it probably also has a faster way to split than this one."]}, "run_times": ["a search for a fragment's poses with the learned potential PET-MAD (77 atoms): 728 s on 16 vCPUs (AMD EPYC).", "a search for a step's saddles with the learned potential PET-MAD (77 atoms): 797 s on 16 vCPUs (AMD EPYC).", "rev-vdW-DF2 search for a saddle and its ends in our DFT code, with the learned potential PET-MAD choosing the steps, 2 runs (77 atoms): 298 to 1,040 s each on 16 vCPUs (AMD EPYC).", "rev-vdW-DF2 relaxation of a slab in our DFT code (64 atoms): 22 s on 16 vCPUs (AMD EPYC).", "rev-vdW-DF2 single point on a slab in our DFT code, with a search for lower electronic states, 3 runs (64 to 77 atoms): 13 to 316 s each on 16 vCPUs (AMD EPYC, Intel Xeon).", "r²SCAN+rVV10 single point on a slab in our DFT code, with a search for lower electronic states, 2 runs (64 to 77 atoms): 57 to 101 s each on 16 vCPUs (AMD EPYC).", "optB88-vdW single point on a slab in our DFT code, with a search for lower electronic states, 2 runs (64 to 77 atoms): 25 to 29 s each on 16 vCPUs (AMD EPYC).", "RPBE single point on a slab in our DFT code, with a search for lower electronic states, 2 runs (64 to 77 atoms): 15 to 36 s each on 16 vCPUs (AMD EPYC, Intel Xeon).", "searches for saddles and their ends with a learned potential, and not DFT (77 atoms): 8 s on one shared H100.", "rev-vdW-DF2 force constants of an adsorbate by finite differences in our DFT code, 3 runs (77 atoms): 214 to 363 s each on 16 vCPUs (AMD EPYC, Intel Xeon)."]}